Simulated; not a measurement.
{"title": "Electromigration: the electrons' wind on Al as it jumps into a vacancy of Os2Al3", "method": "Plane-wave PAW DFT, at 570 eV with a Fermi–Dirac smearing of 0.1 eV and no spin–orbit coupling, in a cell of 125 sites at the cold lattice. r²SCAN relaxed this named jump's ends, from shaken starts, and its path, by a nudged elastic band of five images that also tried three routes to the side, and searched its start and top for lower electronic states. Other routes through the crystal weren't searched here. On a spline through that band, and with no further relaxation, 11 images gave self-consistent Hamiltonians on 4×4×4 k-points, which the program projected on s, p and d orbitals on 2×2×2. The highest energy is that of a parabola through the top three. The wind is from our own script, and not from that program. It sets each Hamiltonian into the infinite crystal, solves for the scattered waves at the Fermi level (broadened by 0.06 eV) to all orders, fills them as a current would with one relaxation time for all, and sums their work on the atom and its yielding neighbours. Between images it interpolates the Hamiltonians by a cubic, and takes more points of that wherever the force peaks. PBEsol, RPBE and LAK take the same path, scaled to each one's own volume of the crystal, and start from the same spin state. This is a jump in the bulk, whereas atoms in a thin line mostly move along its boundaries and faces. LAK's energies aren't given.", "our tests": "From cells of 64 sites to ones of 108 or 125, r²SCAN's K changed by 1 to 11% for the own atoms of Al, Cu and Mo, by 9 µΩ·cm (over half of a value near zero) for Rh's, and by 40% for Ni in NiAl. From about 100 sites to twice as many, it changed by 7% for that jump and by 4% for one of Al in CuAl2. Twice as many images changed it by 2% or less for Mn in Cu and Nb in Al3Nb, by 3 and 12 µΩ·cm (17% and nearly all, of values near zero) for Ir in IrAl and Rh in RhSi, and by 6 to 48% for Co in Cu, Rh, Ir, W and Co2Si, whose electronic state seems to switch on the way. A band of 11 images changed it by at most 5% in five crooked jumps, and twice the broadening raised Mo's by 11%. On unrelaxed jumps in PBEsol, a rough second route through the program's own linear response gave the force at the top within about 15% in Cu and Al and 35% in Mo. The single relaxation time is untested, and matters most where electrons and holes nearly cancel.", "lab check": "This method missed its lab check. Against 14 firmly measured effective charges times resistivities, nearly all in noble or simple metals, the main method had the wrong sign in 1 (sodium, whose cold cell distorted), and erred by a factor of 1.7 on average, with a wrong sign counted as tenfold. Against 14 less certain ones it had the wrong sign in 4, and the factor was 3.3. In transition metals its sign was wrong in 3 of 4. Most measurements include the direct force, and laboratories differ severalfold. We found none for Ru, Mo, Rh, Ir, W or a compound.", "host": {"formula": "Os2Al3", "structure": "Os2Al3 type", "space group": "I4/mmm (139)", "a, b and c in r²SCAN, Å": [3.105, 3.105, 14.18]}, "jump": {"sites": "from the Al site 2a to the Al site 4e", "length, Å": 2.78, "in units of a, b and c": [0.0, 0.0, 0.2], "its path, in r²SCAN": "With its copies this jump leads only among a few sites, so it carries no matter by itself."}, "result": {"about": "K is the current's work over the whole jump, divided by the jump's length, the charge e and the current density. It's negative where the atom is pushed along the electrons' flow, towards the anode, and K over the metal's resistivity is the wind's part of this jump's effective charge Z*. The field's direct force isn't in it. An element's measured Z* combines all the jumps that carry it through the crystal, and a solute's also has the flow of vacancies around it.", "the wind's coefficient K, in µΩ·cm, for a current along the jump": {"r²SCAN": -118, "PBEsol": -110, "RPBE": -113, "LAK": -137}, "K with the Fermi level 0.05 eV lower and higher, in r²SCAN": [-127, -118], "direction": "As calculated, with the current along the jump, the wind pushes it along the electrons' flow in each method, and their range is 23% of their mean. K's real sign may be the opposite, since this method often had the wrong sign against the few, uncertain measurements in transition metals.", "the size of its mean force at 10 MA/cm², in r²SCAN, eV/µm": 0.12, "the highest energy over the start, with no current, eV": {"r²SCAN": 2.19, "PBEsol": 2.12, "RPBE": 1.92}, "rates": {"about": "The common logarithm of (kT/h) exp(−E/kT), per second, for this jump once the vacancy is there, with the highest energy as E. The prefactor is assumed, so it may be a power of ten or two off. In our tests, larger cells changed such barriers by up to 7%, or by up to about 2.5 powers of ten at 105 °C.", "105 °C": {"r²SCAN": -16.3, "PBEsol": -15.4, "RPBE": -12.7}, "400 °C": {"r²SCAN": -3.2, "PBEsol": -2.7, "RPBE": -1.2}}, "the highest energy over the end, for the jump back, eV": {"r²SCAN": 0.82, "PBEsol": 0.7, "RPBE": 0.64}}, "along the path, in r²SCAN": {"the atom's progress along the jump at each image, Å": [-0.02, 0.17, 0.39, 0.67, 0.97, 1.28, 1.58, 1.88, 2.18, 2.44, 2.66], "energy at each image, eV": [0.0, 0.14, 0.5, 1.07, 1.69, 2.09, 2.19, 2.04, 1.72, 1.47, 1.37], "K in each stretch between images, µΩ·cm": [298, 21, -147, -166, -145, -134, -118, -127, -221, -370], "its nearest atoms in r²SCAN, Å": {"at the start": ["4 Os at 2.61", "4 Os at 2.68", "1 Al at 2.77", "4 Al at 3.12"], "at the top": ["4 Os at 2.37"]}, "the whole defect's resistivity, µΩ·cm per at.%": {"by our script, with Ziman's formula, along the jump": {"at the start": 144.0, "at the middle image": 113.0}}}, "series": ["The electrons' wind on the host atoms in conductors for wiring"], "structures, in r²SCAN": {"crystal": {"primitive vectors, Å": [[0.0, -3.1052, 0.0], [-3.1052, 0.0, 0.0], [1.5526, -1.5526, -7.09]], "atoms, Å": ["Al 0 0 0", "Al -1.5526 -1.5526 -4.3136", "Al 0 -3.1052 -2.7764", "Os -1.5526 -1.5526 -1.513", "Os 0 -3.1052 -5.5769"], "supercell, in primitive vectors": [[2, -2, 1], [-2, -3, -1], [3, 2, -1]]}, "the jump's two sites, Å": [[0.0, 0.0, 0.0], [-0.0, 0.0, 2.7764]], "the atom and its nearest at the start, from its first site": ["Al -0.001 0 -0.019", "Os 1.5 -1.501 1.496", "Os 1.5 1.5 1.497", "Os -1.502 1.501 1.496", "Os -1.5 -1.501 1.497", "Os -1.565 -1.565 -1.53", "Os -1.565 1.566 -1.53", "Os 1.566 -1.565 -1.529", "Os 1.566 1.566 -1.53", "Al 0 0 -2.789", "Al -3.117 0 -0.015", "Al 0 3.117 -0.015", "Al 3.117 0 -0.015", "Al 0 -3.117 -0.015"], "the atom and its nearest at the top, from its first site": ["Al 0 0 1.54", "Os 1.673 -1.674 1.461", "Os 1.673 1.674 1.462", "Os -1.674 1.674 1.461", "Os -1.674 -1.674 1.46", "Al -3.099 0 2.741", "Al -0.001 3.099 2.742", "Al 0 -3.099 2.741", "Al 3.099 0 2.742", "Al 1.481 -1.481 4.24", "Al -1.481 1.481 4.24", "Al -1.481 -1.481 4.24", "Al 1.481 1.482 4.24", "Al 0 3.13 -0.013", "Al -3.131 0 -0.013", "Al 3.13 0 -0.013", "Al 0 -3.13 -0.013", "Os -1.543 1.543 -1.484", "Os -1.543 -1.544 -1.485", "Os 1.544 -1.544 -1.485", "Os 1.544 1.544 -1.485"]}, "run_times": ["r²SCAN relaxation of the perfect crystal (5 atoms): 32 s on 8 vCPUs (Intel Xeon).", "r²SCAN relaxations and nudged elastic band in the DFT code (124 atoms): 4,839 s on 16 vCPUs (Intel Xeon 6975P-C).", "r²SCAN single points along a jump, with their models in local orbitals, in the DFT code (124 atoms): 1,916 s on 32 vCPUs (AMD EPYC).", "PBEsol stresses of the perfect crystal, for its volume, in the DFT code (5 atoms): 23 s on 8 vCPUs (AMD EPYC).", "PBEsol single points along a jump, with their models in local orbitals, in the DFT code (124 atoms): 1,654 s on 32 vCPUs (AMD EPYC).", "RPBE stresses of the perfect crystal, for its volume, in the DFT code (5 atoms): 23 s on 8 vCPUs (AMD EPYC).", "RPBE single points along a jump, with their models in local orbitals, in the DFT code (124 atoms): 1,209 s on 32 vCPUs (AMD EPYC).", "LAK stresses of the perfect crystal, for its volume, in the DFT code (5 atoms): 58 s on 8 vCPUs (AMD EPYC).", "LAK single points along a jump, with their models in local orbitals, in the DFT code (124 atoms): 4,737 s on 32 vCPUs (Intel Xeon).", "r²SCAN residual resistivity in the DFT code (124 atoms): 284 s on 16 vCPUs (AMD EPYC 9755)."]}